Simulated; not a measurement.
{"formula": "ZnWO4", "space_group": "P2/c", "property": "the elastic constants, and the bulk, shear and Young's moduli", "method": {"name": "small strains, starting from the crystal as relaxed in r²SCAN", "program": "VASP 6.6.1", "run_in": "r²SCAN", "as_run": ["VASP strained the relaxed crystal, in r²SCAN."], "in_general": "The cell is strained slightly along each independent direction, its atoms are relaxed, and the elastic constants are read from the stresses, in the ground state's own method and magnetic order. The moduli are Hill's means for a dense polycrystal at 0 K. They say how a perfect crystal gives at first, and nothing of when it yields or breaks. Our DFT code, VASP or ABINIT gives the forces and stresses, and our own scripts fit the constants to them. Outside our DFT code they also relax the atoms, and they correct VASP's stress for its cutoff."}, "notes": ["VASP strained the relaxed crystal, in r²SCAN."], "structure": {"cell": {"a": 4.678, "b": 5.723, "c": 4.919, "beta": 90.57}, "sites": [["Zn", "2e", 0, 0.1784, 0.25], ["W", "2f", 0.5, 0.6822, 0.25], ["O", "4g", 0.2435, 0.1241, 0.5974], ["O", "4g", 0.2835, 0.3941, 0.0639]], "relaxed_in": "r²SCAN", "starting_structure": "a measured one from the Crystallography Open Database"}, "values": {"bulk_modulus_in_GPa": 162, "shear_modulus_in_GPa": 56, "Young's_modulus_in_GPa": 151}, "notes_on_the_results": {"notes": ["Elastic constants in GPa (atoms relaxed under strains of about 1%, x along a and y in the plane of a and b): C₁₁ = 240, C₁₂ = 114, C₁₃ = 126, C₂₂ = 219, C₂₃ = 121, C₃₃ = 302, C₄₄ = 67.2, C₅₅ = 74.0, C₆₆ = 27.6, C₁₅ = 13.2, C₂₅ = 11.0, C₃₅ = 9.4, C₄₆ = −4.6.", "A polycrystal, by Hill's mean: bulk modulus 162 GPa, shear modulus 56.3 GPa, Young's modulus 151 GPa, Poisson's ratio 0.34."]}, "run_times": {"this_calculation": ["The learned potential PET-OMat, finite-difference Hessian to precondition DFT's relaxation, 9 runs (12 atoms): 8 to 12 s each on 4 vCPUs (AMD EPYC), summing to 93 s.", "VASP, r²SCAN relaxation in a fixed cell for the elastic constants, 9 runs (12 atoms, 150 k-points): from 3.0 min (2 steps) to 14 min (5 steps) on 16 vCPUs, summing to 77 min.", "Together these used 21 vCPU-hours."]}}